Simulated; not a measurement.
{"formula": "Ti8GeSb2", "space_group": "C2/m", "property": "a calculation that gave no result", "of": {"calculation": "magnetocrystalline anisotropy", "settings": {"functional": "r2SCAN", "self-consistent": false}}, "method": {"name": "magnetocrystalline anisotropy, for the crystal as relaxed in r²SCAN", "program": "dft"}, "notes": ["The remaining notes are on the crystal's structure and ground state.", "r²SCAN can give a metal moments that are too large, or that the real one lacks, and can choose the wrong order."], "caution": "The crystal's structure or ground state is in some doubt; see the notes after the results.", "structure": {"cell": {"a": 15.746, "b": 4.713, "c": 5.187, "beta": 94.72}, "sites": [["Ti", "4i", 0.0862, 0, 0.5433], ["Ti", "4i", 0.1675, 0, 0.0996], ["Ti", "4i", 0.2659, 0, 0.6656], ["Ti", "4i", 0.4581, 0, 0.7456], ["Ge", "2a", 0, 0, 0], ["Sb", "4i", 0.3485, 0, 0.2104]], "relaxed_in": "r²SCAN", "starting_structure": "a calculated one from the Alexandria database"}, "ground_state": {"method": "r²SCAN", "program": "dft", "energy_above_hull_meV_per_atom": 85, "magnetic_order": "ferrimagnetic"}, "notes_on_the_results": {"notes": ["The anisotropy is not settled, since the spins' response to spin–orbit coupling could not be solved.", "The remaining notes are on the crystal's structure and ground state.", "In its magnetic order, a distortion shifts atoms by up to 0.01 Å, which is averaged out in the structure that is given."]}, "run_times": {"this_calculation": ["r²SCAN single point with force-theorem magnetic anisotropy, stopped by an error (11 atoms, 192 k-points, spin-polarised): 62 s on 16 vCPUs (AMD EPYC)."]}}